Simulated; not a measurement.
{"formula": "Sc2HfAl9", "space_group": "P4/mmm", "property": "electron–phonon coupling and superconductivity", "method": {"name": "Harmonic phonons and their coupling to the electrons by linear response in r²SCAN, without spin–orbit coupling, and then the isotropic Eliashberg equations, with an assumed μ* of 0.13, the conventional value (arXiv:cond-mat/9604124), which we take at the phonons' root mean square energy", "program": "dft", "known_error": "In our tests on 39 superconductors it gave 0.3 to 5.5 times the measured transition temperature, and typically 1.3 times, on 20 its λ was typically 1.5 times the value inferred from experiment, and a few metals that hardly superconduct, or don't, got transitions of up to 12 K."}, "notes": ["The mesh of phonons stands for a supercell 12 Å wide. The electrons' smearing of 0.4 eV, with which the phonons were calculated, can hide a weak charge-density wave. For the sums over the Fermi surface, the phonons and their coupling were interpolated onto a much denser mesh.", "A transition temperature of zero means that none was found down to 0.1 K."], "caution": "Some of these results are doubtful; see the notes after them.", "structure": {"cell": {"a": 4.08, "c": 12.206}, "sites": [["Sc", "2g", 0, 0, 0.3325], ["Hf", "1a", 0, 0, 0], ["Al", "1c", 0.5, 0.5, 0], ["Al", "2e", 0, 0.5, 0.5], ["Al", "2h", 0.5, 0.5, 0.3329], ["Al", "4i", 0, 0.5, 0.1666]], "relaxed_in": "r²SCAN", "starting_structure": "a calculated one from the Alexandria database"}, "values": {"electron_phonon_coupling_lambda": 0.26, "lambda_by_the_element_that_moves": {"Sc": 0.04, "Hf": 0.04, "Al": 0.18}, "three_lowest_branches_share_of_lambda_percent": 18, "most_strongly_coupled_share_of_the_zone_that_gives_half_of_lambda_percent": 45, "superconducting_temperature_K": 0.0, "superconducting_temperature_at_other_mu_star_K": {"0.10": 0, "0.16": 0}, "superconducting_temperature_anisotropic_K": 0.0, "sommerfeld_coefficient_with_phonon_enhancement_mJ_per_K2_per_mol_of_formula_units": 11, "states_of_both_spins_at_fermi_level_per_eV_per_atom": 0.31, "plasma_energy_eV": 5.5, "root_mean_square_fermi_speed_1e6_m_per_s": 0.8, "coupling_weighted_logarithmic_mean_phonon_energy_meV": 26, "coupling_weighted_root_mean_square_phonon_energy_meV": 30, "lambda_times_mean_square_phonon_energy_meV2": 240, "phonon_energy_below_which_half_of_lambda_lies_meV": 30, "highest_phonon_energy_meV": 44}, "ground_state": {"method": "r²SCAN", "program": "dft", "energy_above_hull_meV_per_atom": 4, "magnetic_order": "none"}, "notes_on_the_results": {"notes": ["With an eighth of the points on the mesh for the Fermi surface, λ comes out within 1%. The full mesh's density of states is within 3% of the converged one. The phonons' own mesh wasn't refined. The phonons were calculated directly at none of the wavevectors that would double the primitive cell, so an instability there could be missed."]}, "run_times": {"this_property": ["r²SCAN single point, 2 runs (12 atoms): 8 s (50 k-points) and 22 s (432 k-points) on 4 vCPUs (Intel Xeon).", "r²SCAN relaxation (12 atoms, 243 k-points, 4 steps): 9 s on 16 vCPUs (Intel Xeon).", "r²SCAN DFPT electron–phonon coupling with its ground state, Boltzmann resistivity and Eliashberg equations (12 atoms, 243 k-points, 9-point q-mesh, 4,608-point fine k- and q-mesh): 8.4 min on 60 vCPUs (AMD EPYC).", "Together these used 8.4 vCPU-hours."]}}